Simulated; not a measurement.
{"formula": "LiZnAs", "space_group": "F-43m", "property": "band gap under pressure", "method": {"name": "r²SCAN, from cells of slightly less and more volume with the shape and atoms relaxed, at 0 K", "program": "dft", "known_error": "In our tests of r²SCAN on nine mostly stiff crystals without moments, the gap's dE/d ln V was on average 1.0 eV from the measured one and its dE/dP 7 meV per GPa, though a soft crystal's error per GPa can be many times that."}, "notes": ["The remaining notes are on the crystal's structure and ground state.", "The gap in r²SCAN is typically 20 to 30% too narrow, by our tests."], "caution": "The crystal's structure or ground state is in some doubt; see the notes after the results.", "values": {"gap_slope_with_pressure_meV_per_GPa": 86.9, "gap_slope_with_log_volume_eV": -5.31, "least_direct_gap_slope_with_log_volume_eV": -5.31, "hydrostatic_bulk_modulus_GPa": 61.1}, "structure": {"cell": {"a": 5.905}, "sites": [["Li", "4a", 0, 0, 0], ["Zn", "4b", 0.5, 0.5, 0.5], ["As", "4c", 0.25, 0.25, 0.25]], "relaxed_in": "r²SCAN", "starting_structure": "a calculated one from the Materials Project"}, "ground_state": {"method": "r²SCAN", "program": "dft", "energy_above_hull_meV_per_atom": 0, "band_gap_eV": 1.22, "magnetic_order": "none"}, "notes_on_the_results": {"notes": ["With 2% less and more volume (steps of 0.02 in ln V), and the shape and atoms relaxed, the pressure changes by +1.27 and −1.17 GPa, which is a bulk modulus of 61.1 GPa.", "The r²SCAN gap changes by +107 meV when squeezed and by −105 meV when stretched, so dE/d ln V is −5.31 eV and dE/dP is 86.9 meV per GPa.", "The gap stays direct, so the least direct gap has nearly the same slope.", "The remaining notes are on the crystal's structure and ground state.", "Learned potentials relaxed some other structures of this formula and put them higher, and DFT didn't calculate them, so one may still be lower."]}, "run_times": {"this_property": ["r²SCAN relaxation in a fixed cell, 3 runs (3 atoms, 9×9×9 k-mesh, 1 step): 5 to 6 s each on 4 vCPUs (AMD EPYC), summing to 16 s.", "r²SCAN single point with band energies, 3 runs (3 atoms, 6×6×6 k-mesh, bands at 32 k-points): 4 to 5 s each on 4 vCPUs (AMD EPYC), summing to 13 s.", "Together these used 1.9 vCPU-minutes."]}}